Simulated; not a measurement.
{"formula": "LaPd2GeP", "space_group": "I4mm", "property": "band gap", "method": {"name": "HSE06, without phonons or spin–orbit coupling", "program": "dft", "known_error": "In our tests HSE06 closed several narrow gaps, of up to 0.3 eV, and an optical one of 0.75 eV. A zero can also be false where the real crystal has a lower symmetry."}, "structure": {"cell": {"a": 4.279, "c": 10.121}, "sites": [["La", "2a", 0, 0, 0], ["Pd", "4b", 0, 0.5, 0.244], ["Ge", "2a", 0, 0, 0.3784], ["P", "2a", 0, 0, 0.6157]], "relaxed_in": "r²SCAN", "starting_structure": "a calculated one from the Open Quantum Materials Database"}, "values": {"band_gap_eV": 0.0}, "ground_state": {"method": "r²SCAN", "program": "dft", "energy_above_hull_meV_per_atom": 42, "band_gap_eV": 0.0, "magnetic_order": "none"}, "run_times": {"this_property": ["HSE06 single point with band energies (5 atoms, 147 k-points, bands at 10 k-points): 18 s on 16 vCPUs (AMD EPYC)."]}}